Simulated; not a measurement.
{"formula": "C10H6N2O4Se2", "space_group": "P2_1/c", "property": "relaxed structure and formation energy", "method": {"name": "r²SCAN+rVV10", "program": "dft", "known_error": "On molecular and organic crystals with hydrogen in our tests, none with a Hubbard U, it put 14 formation energies 0.1 eV per atom below their measured enthalpies, and made volumes 5% too small, on average. Its competing phases and elements may have used any of our builds. Put on one zero, their energies agreed within 0.13 meV per atom in nine of ten, but about one magnetic run in fifty ended in another state."}, "notes": ["The hull is built from a list of measured and predicted phases of these elements, in the same method. Most of those were relaxed by a learned potential and then loosely by DFT, which in a few left the potential's cell as it was.", "The formation energy leaves out zero-point energy, which matters with so much hydrogen.", "The cohesive energy is relative to free atoms, and not to free molecules.", "An organic compound can lie far above the hull and still keep, since its bonds change only over high barriers.", "The groups are judged by their atoms' distances, and leave out bonds to metals.", "A label such as C1 counts that element's sites, in the structure's order.", "The formation energy is relative to graphite, H₂ molecules, O₂ molecules, N₂ molecules and trigonal Se.", "Our list of phases has no other structure of this formula, so none was compared."], "caution": "Some of these results are doubtful; see the notes after them.", "values": {"formation_energy_eV_per_atom": -0.22, "energy_above_hull_meV_per_atom": 301, "cohesive_energy_eV_per_atom": 5.12, "band_gap_eV": 1.15, "gap_is_direct": true, "least_direct_gap_eV": 1.15, "density_g_per_cm3": 2.25, "volume_Å3_per_atom": 11.55, "magnetic_order": "none", "covalent_groups_of_non_metals_per_formula_unit": {"C10H6N2O4Se2": 1}, "dimensions_of_bonding": 0, "is_polar": false, "nearest_neighbours_Å": {"C–H": 1.09, "C–O": 1.21, "C–C": 1.34, "C–N": 1.38, "C–Se": 1.88}, "neighbours": {"C1 and C3": "2 C at 1.34 to 1.49 Å (108° apart) and 1 Se at 1.88 Å", "C2 and C4": "1 O at 1.21 Å, 1 N at 1.38 Å and 1 C at 1.49 Å", "C5": "3 H at 1.09 Å and 1 N at 1.44 Å", "H1, H2 and H3": "1 C at 1.09 Å", "O1 and O2": "1 C at 1.21 Å", "N": "3 C (2 at 1.38 and 1 at 1.44 Å)", "Se": "2 C at 1.88 Å (94° apart)"}, "lowest_mixture_of_other_formulas": [{"formula": "NH4HCO3", "space_group": "Pccn", "share_of_atoms": 0.417, "formation_energy_eV_per_atom": -0.965, "structure_is_from": "the Materials Project"}, {"formula": "C", "share_of_atoms": 0.333}, {"formula": "C3H3O3N3", "space_group": "C2/c", "share_of_atoms": 0.167, "formation_energy_eV_per_atom": -0.711, "structure_is_from": "the Materials Project"}, {"formula": "Se", "share_of_atoms": 0.083}], "energy_above_that_mixture_meV_per_atom": 301}, "measured": ["Measured at an unlisted temperature: a = 9.173 Å, b = 5.302 Å, c = 14.815 Å and β = 124.47° (Brisse et al., Acta Crystallographica C, 2000; COD 2010617). The relaxed volume is 6.7% smaller. In the measured cell, the relaxed fractional coordinates put every atom but H within 0.12 Å of its measured place, and every H within 0.43 Å. A measured place of H is often rough, above all where it was found with X-rays, which hardly see H and put it too near the atom that it is bonded to.", "Measured: volume 12.38 Å³/atom (293 K, diffraction)."], "structure": {"cell": {"a": 8.842, "b": 5.138, "c": 14.656, "beta": 123.61}, "sites": [["C", "4e", 0.0361, 0.1825, 0.0915], ["C", "4e", 0.0943, 0.1557, 0.6901], ["C", "4e", 0.1635, 0.0005, 0.1197], ["C", "4e", 0.3069, 0.0304, 0.2389], ["C", "4e", 0.3492, 0.167, 0.8865], ["H", "4e", 0.2492, 0.1437, 0.9073], ["H", "4e", 0.4482, 0.1859, 0.4389], ["H", "4e", 0.4181, -0.0173, 0.8967], ["O", "4e", 0.0147, 0.5286, 0.1961], ["O", "4e", 0.4385, 0.6079, 0.7946], ["N", "4e", 0.2585, 0.2448, 0.2745], ["Se", "4e", 0.1866, 0.7366, 0.0393]], "relaxed_in": "r²SCAN+rVV10", "before_relaxation": {"source": "a measured one from the Crystallography Open Database", "space_group": "P2_1/c", "cell": {"a": 9.173, "b": 5.302, "c": 14.815, "beta": 124.47}, "sites": [["C", "4e", 0.0341, 0.175, 0.0909], ["C", "4e", 0.0908, 0.166, 0.6899], ["C", "4e", 0.1589, 0.0056, 0.1197], ["C", "4e", 0.3014, 0.0376, 0.2394], ["C", "4e", 0.3443, 0.1675, 0.8851], ["H", "4e", 0.2619, 0.0859, 0.8959], ["H", "4e", 0.398, 0.1925, 0.4346], ["H", "4e", 0.4342, 0.0496, 0.8989], ["O", "4e", 0.0109, 0.508, 0.1937], ["O", "4e", 0.4316, 0.5906, 0.7944], ["N", "4e", 0.2519, 0.2422, 0.273], ["Se", "4e", 0.1831, 0.7489, 0.041]]}}, "notes_on_the_results": {"notes": ["DFT reaches this structure both by itself and after a learned potential has taken the relaxation's first steps. No distortion of lower symmetry was looked for, except any that an order of spins or orbitals brings, so the crystal may be unstable against one.", "Its volume ends 7% smaller than in the measured structure from which it began. The calculation leaves out thermal and zero-point expansion.", "The strongest bonds, judged by their lengths, form separate C₁₀H₆O₄N₂Se₂ groups, and the shortest contact between those is H–H at 2.42 Å. Between atoms other than H it is C–O at 2.85 Å.", "No moments survive from a start with parallel spins.", "The band gap is direct, at a point near k = (0, 0.37, 0.03). Here k is in the reciprocal axes of the conventional cell.", "In our tests on crystals of molecules, so narrow a gap in r²SCAN+rVV10 was typically 25 to 40% narrower than HSE06's, which may itself be too narrow."]}, "run_times": {"relaxation_and_ground_state": ["The learned potential PET-MAD, first guess at the structure, which DFT may not use (48 atoms): 34 s on 4 vCPUs (AMD EPYC).", "r²SCAN+rVV10 single point, 2 runs (48 atoms, 18 k-points, spin-polarised): 10 to 13 s each on 16 vCPUs.", "r²SCAN+rVV10 relaxation, 5 runs (48 atoms): from 12 s (12 k-points, 9 steps) to 27 s (18 k-points, 16 steps) on 16 vCPUs (AMD EPYC), summing to 83 s.", "r²SCAN+rVV10 single point with band energies, 3 runs (48 atoms, 24 k-points): from 9 s (bands at 31 k-points) to 22 s (bands at 56 k-points) on 16 vCPUs, summing to 46 s.", "Together these used 43 vCPU-minutes."]}}